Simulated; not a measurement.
{"material": "amorphous Ba₀.₅Ge₀.₅O₁.₀₉N₀.₂₇ on GaN", "family": "amorphous insulators on GaN and silicon carbide", "design": {"channel": "GaN", "host": "Ba", "guest": "Ge", "share": 0.5, "nitrogen": 0.2}, "what": "one periodic stack of amorphous Ba₀.₅Ge₀.₅O₁.₀₉N₀.₂₇ and GaN(0001), with two interfaces", "formula": "Ba23Ga120Ge23H18N134O57", "method": "Quenched from the melt with the learned potential PET-MAD, and partly relaxed in r²SCAN with the channel's inner planes held. The barriers use this stack's line-up, HSE06 edges for the channel, and dielectric-dependent PBE0 edges for the vibrating glass. The channel is two mirrored halves, whose backs are capped with hydrogen and face each other across a gap.", "check_against_measurements": {"summary": "Barriers for holes were compared with 18 photoemission values from three groups, mostly of simple oxides on GaN. A change of insulator within one group's values was 0.63 eV off, against 1.03 eV for predicting no change, but among the metal oxides alone it was hardly better than predicting no change. Barriers for electrons failed the same check (1.6 eV off, no better than no change), and oxynitrides, the interface's own dipole and the other properties are unchecked.", "properties": {"barrier for holes": {"bar": "missed, with an error in a change of 0.63 eV, where 0.5 was allowed and predicting no change gives 1.03", "least_change_taken_as_resolved": "0.65 eV"}}, "failed": {"barrier for electrons": "an error in a change of 1.63 eV, against a bar of 0.50 and 1.60 for predicting no change"}}, "known_limit": "Against 12 measured cases on GaN and SiC, ten of this method's conduction edges were within about 0.8 eV, as often high as low. MgO's was about 3 eV too low, and that of an oxide of Al and Ti 1.5 eV too high. So a change in the barrier for electrons between insulators was no better than predicting none.", "caveats": ["By our own rule, a cell is partly crystallised if its cations' strongest Bragg peak is over half a perfect crystal's. Glassy ones have 0.15 to 0.4 of it, and some lie between.", "The hybrid's gaps of these glasses can miss those of real films by about 2 eV either way. Silica's is 9.9 eV against a measured 8.9 (Afanas'ev and Stesmans, 2000), and MgO's barriers on GaN are 2.3 eV for holes and 0.1 for electrons, against a measured 1.2 and 2.8 (Supardan and colleagues, 2019)."], "quench_ps": 13.8, "partly_crystallised": false, "strongest_bragg_peak_of_the_cations": 0.177, "barriers_ev": {"electrons": null, "holes": null}, "r2scan_gap_at_one_k_point_ev": 0.168, "largest_force_left_ev_angstrom": 2.405, "structure_from_learned_potential": {"lattice_angstrom": [[9.567, 5.524, 0.0], [-9.567, 5.524, 0.0], [0.0, 0.0, 51.56]], "sites_fractional": [["Ga", 0.0041, 0.5007, 0.5423], ["Ga", 0.1695, 0.8344, 0.5436], ["Ga", 0.0, 0.9985, 0.5484], ["Ga", 0.1676, 0.3342, 0.5441], ["Ga", 0.3361, 0.6696, 0.5434], ["Ga", 0.3345, 0.1649, 0.5442], ["Ga", 0.4963, 0.4979, 0.5439], ["Ga", 0.667, 0.8297, 0.5433], ["Ga", 0.5011, 0.9996, 0.5407], ["Ga", 0.6756, 0.3332, 0.5462], ["Ga", 0.831, 0.6635, 0.5409], ["Ga", 0.8362, 0.165, 0.543], ["N", 0.1688, 0.6687, 0.5314], ["N", 0.3328, 0.9999, 0.5304], ["N", 0.1655, 0.1639, 0.5334], ["N", 0.3327, 0.4998, 0.5308], ["N", 0.5033, 0.833, 0.5308], ["N", 0.5056, 0.3327, 0.5335], ["N", 0.6629, 0.6631, 0.5304], ["N", 0.8361, 0.9975, 0.5327], ["N", 0.6702, 0.1679, 0.5314], ["N", 0.8349, 0.4971, 0.531], ["N", 0.0014, 0.8351, 0.5328], ["N", 0.0017, 0.3321, 0.531], ["Ga", 0.1672, 0.6672, 0.4935], ["Ga", 0.3327, 0.0001, 0.4931], ["Ga", 0.1658, 0.1657, 0.4947], ["Ga", 0.3332, 0.4998, 0.4936], ["Ga", 0.5005, 0.8326, 0.4932], ["Ga", 0.5014, 0.3334, 0.4946], ["Ga", 0.6653, 0.666, 0.4931], ["Ga", 0.8344, 0.9995, 0.4943], ["Ga", 0.6677, 0.168, 0.4936], ["Ga", 0.8329, 0.4986, 0.4934], ["Ga", 0.0009, 0.835, 0.4943], ["Ga", 0.0007, 0.3332, 0.4935], ["N", 0.0, 0.5, 0.4814], ["N", 0.1667, 0.8333, 0.4814], ["N", 0.0, 0.0, 0.4814], ["N", 0.1667, 0.3333, 0.4814], ["N", 0.3333, 0.6667, 0.4814], ["N", 0.3333, 0.1667, 0.4814], ["N", 0.5, 0.5, 0.4814], ["N", 0.6667, 0.8333, 0.4814], ["N", 0.5, 0.0, 0.4814], ["N", 0.6667, 0.3333, 0.4814], ["N", 0.8333, 0.6667, 0.4814], ["N", 0.8333, 0.1667, 0.4814], ["Ga", 0.0, 0.5, 0.4434], ["Ga", 0.1667, 0.8333, 0.4434], ["Ga", 0.0, 0.0, 0.4434], ["Ga", 0.1667, 0.3333, 0.4434], ["Ga", 0.3333, 0.6667, 0.4434], ["Ga", 0.3333, 0.1667, 0.4434], ["Ga", 0.5, 0.5, 0.4434], ["Ga", 0.6667, 0.8333, 0.4434], ["Ga", 0.5, 0.0, 0.4434], ["Ga", 0.6667, 0.3333, 0.4434], ["Ga", 0.8333, 0.6667, 0.4434], ["Ga", 0.8333, 0.1667, 0.4434], ["N", 0.1667, 0.6667, 0.431], ["N", 0.3333, 1.0, 0.431], ["N", 0.1667, 0.1667, 0.431], ["N", 0.3333, 0.5, 0.431], ["N", 0.5, 0.8333, 0.431], ["N", 0.5, 0.3333, 0.431], ["N", 0.6667, 0.6667, 0.431], ["N", 0.8333, 1.0, 0.431], ["N", 0.6667, 0.1667, 0.431], ["N", 0.8333, 0.5, 0.431], ["N", 0.0, 0.8333, 0.431], ["N", 1.0, 0.3333, 0.431], ["Ga", 0.1667, 0.6667, 0.3931], ["Ga", 0.3333, 1.0, 0.3931], ["Ga", 0.1667, 0.1667, 0.3931], ["Ga", 0.3333, 0.5, 0.3931], ["Ga", 0.5, 0.8333, 0.3931], ["Ga", 0.5, 0.3333, 0.3931], ["Ga", 0.6667, 0.6667, 0.3931], ["Ga", 0.8333, 1.0, 0.3931], ["Ga", 0.6667, 0.1667, 0.3931], ["Ga", 0.8333, 0.5, 0.3931], ["Ga", 0.0, 0.8333, 0.3931], ["Ga", 1.0, 0.3333, 0.3931], ["N", 0.0, 0.5, 0.3806], ["N", 0.1667, 0.8333, 0.3806], ["N", 0.0, 0.0, 0.3806], ["N", 0.1667, 0.3333, 0.3806], ["N", 0.3333, 0.6667, 0.3806], ["N", 0.3333, 0.1667, 0.3806], ["N", 0.5, 0.5, 0.3806], ["N", 0.6667, 0.8333, 0.3806], ["N", 0.5, 0.0, 0.3806], ["N", 0.6667, 0.3333, 0.3806], ["N", 0.8333, 0.6667, 0.3806], ["N", 0.8333, 0.1667, 0.3806], ["Ga", 0.0, 0.5, 0.3427], ["Ga", 0.1667, 0.8333, 0.3427], ["Ga", 0.0, 0.0, 0.3427], ["Ga", 0.1667, 0.3333, 0.3427], ["Ga", 0.3333, 0.6667, 0.3427], ["Ga", 0.3333, 0.1667, 0.3427], ["Ga", 0.5, 0.5, 0.3427], ["Ga", 0.6667, 0.8333, 0.3427], ["Ga", 0.5, 0.0, 0.3427], ["Ga", 0.6667, 0.3333, 0.3427], ["Ga", 0.8333, 0.6667, 0.3427], ["Ga", 0.8333, 0.1667, 0.3427], ["N", 0.1667, 0.6667, 0.3303], ["N", 0.3333, 1.0, 0.3303], ["N", 0.1667, 0.1667, 0.3303], ["N", 0.3333, 0.5, 0.3303], ["N", 0.5, 0.8333, 0.3303], ["N", 0.5, 0.3333, 0.3303], ["N", 0.6667, 0.6667, 0.3303], ["N", 0.8333, 1.0, 0.3303], ["N", 0.6667, 0.1667, 0.3303], ["N", 0.8333, 0.5, 0.3303], ["N", 0.0, 0.8333, 0.3303], ["N", 1.0, 0.3333, 0.3303], ["H", 0.3333, 1.0, 0.3105], ["H", 0.1667, 0.1667, 0.3105], ["H", 0.3333, 0.5, 0.3105], ["H", 0.5, 0.8333, 0.3105], ["H", 0.6667, 0.6667, 0.3105], ["H", 0.6667, 0.1667, 0.3105], ["H", 0.8333, 0.5, 0.3105], ["H", 0.0, 0.8333, 0.3105], ["H", 1.0, 0.3333, 0.3105], ["Ga", 1.0, 0.4992, 0.0093], ["Ga", 0.1681, 0.8392, 0.0004], ["Ga", 0.0035, 0.0005, 0.0004], ["Ga", 0.1695, 0.3342, 0.9995], ["Ga", 0.3278, 0.6673, 0.9969], ["Ga", 0.3362, 0.1695, 0.9997], ["Ga", 0.496, 0.5025, 0.0023], ["Ga", 0.6652, 0.8322, 0.007], ["Ga", 0.5007, 0.0004, 0.0011], ["Ga", 0.6678, 0.3323, 0.0005], ["Ga", 0.8333, 0.6652, 0.9971], ["Ga", 0.8345, 0.1678, 0.0016], ["N", 0.1663, 0.6713, 0.0121], ["N", 0.3351, 0.0018, 0.0124], ["N", 0.1685, 0.1687, 0.0122], ["N", 0.3289, 0.5033, 0.0128], ["N", 0.4957, 0.8301, 0.012], ["N", 0.5024, 0.3359, 0.0117], ["N", 0.6697, 0.6665, 0.0122], ["N", 0.8352, 0.0004, 0.0119], ["N", 0.6677, 0.1668, 0.0131], ["N", 0.8316, 0.4997, 0.0126], ["N", 0.9972, 0.8307, 0.0117], ["N", 0.0026, 0.3321, 0.0127], ["Ga", 0.1699, 0.6702, 0.0513], ["Ga", 0.3335, 0.0008, 0.0507], ["Ga", 0.1677, 0.1674, 0.0504], ["Ga", 0.3321, 0.5005, 0.0505], ["Ga", 0.4974, 0.8325, 0.0511], ["Ga", 0.4997, 0.3327, 0.0505], ["Ga", 0.6676, 0.6651, 0.0512], ["Ga", 0.8354, 0.0012, 0.0514], ["Ga", 0.6665, 0.1668, 0.051], ["Ga", 0.8305, 0.5002, 0.0514], ["Ga", 0.9994, 0.8324, 0.0501], ["Ga", 0.0011, 0.3311, 0.0518], ["N", 0.0, 0.5, 0.0628], ["N", 0.1667, 0.8333, 0.0628], ["N", 0.0, 0.0, 0.0628], ["N", 0.1667, 0.3333, 0.0628], ["N", 0.3333, 0.6667, 0.0628], ["N", 0.3333, 0.1667, 0.0628], ["N", 0.5, 0.5, 0.0628], ["N", 0.6667, 0.8333, 0.0628], ["N", 0.5, 0.0, 0.0628], ["N", 0.6667, 0.3333, 0.0628], ["N", 0.8333, 0.6667, 0.0628], ["N", 0.8333, 0.1667, 0.0628], ["Ga", 0.0, 0.5, 0.1007], ["Ga", 0.1667, 0.8333, 0.1007], ["Ga", 0.0, 0.0, 0.1007], ["Ga", 0.1667, 0.3333, 0.1007], ["Ga", 0.3333, 0.6667, 0.1007], ["Ga", 0.3333, 0.1667, 0.1007], ["Ga", 0.5, 0.5, 0.1007], ["Ga", 0.6667, 0.8333, 0.1007], ["Ga", 0.5, 0.0, 0.1007], ["Ga", 0.6667, 0.3333, 0.1007], ["Ga", 0.8333, 0.6667, 0.1007], ["Ga", 0.8333, 0.1667, 0.1007], ["N", 0.1667, 0.6667, 0.1132], ["N", 0.3333, 1.0, 0.1132], ["N", 0.1667, 0.1667, 0.1132], ["N", 0.3333, 0.5, 0.1132], ["N", 0.5, 0.8333, 0.1132], ["N", 0.5, 0.3333, 0.1132], ["N", 0.6667, 0.6667, 0.1132], ["N", 0.8333, 1.0, 0.1132], ["N", 0.6667, 0.1667, 0.1132], ["N", 0.8333, 0.5, 0.1132], ["N", 0.0, 0.8333, 0.1132], ["N", 1.0, 0.3333, 0.1132], ["Ga", 0.1667, 0.6667, 0.1511], ["Ga", 0.3333, 1.0, 0.1511], ["Ga", 0.1667, 0.1667, 0.1511], ["Ga", 0.3333, 0.5, 0.1511], ["Ga", 0.5, 0.8333, 0.1511], ["Ga", 0.5, 0.3333, 0.1511], ["Ga", 0.6667, 0.6667, 0.1511], ["Ga", 0.8333, 1.0, 0.1511], ["Ga", 0.6667, 0.1667, 0.1511], ["Ga", 0.8333, 0.5, 0.1511], ["Ga", 0.0, 0.8333, 0.1511], ["Ga", 1.0, 0.3333, 0.1511], ["N", 0.0, 0.5, 0.1635], ["N", 0.1667, 0.8333, 0.1635], ["N", 0.0, 0.0, 0.1635], ["N", 0.1667, 0.3333, 0.1635], ["N", 0.3333, 0.6667, 0.1635], ["N", 0.3333, 0.1667, 0.1635], ["N", 0.5, 0.5, 0.1635], ["N", 0.6667, 0.8333, 0.1635], ["N", 0.5, 0.0, 0.1635], ["N", 0.6667, 0.3333, 0.1635], ["N", 0.8333, 0.6667, 0.1635], ["N", 0.8333, 0.1667, 0.1635], ["Ga", 0.0, 0.5, 0.2015], ["Ga", 0.1667, 0.8333, 0.2015], ["Ga", 0.0, 0.0, 0.2015], ["Ga", 0.1667, 0.3333, 0.2015], ["Ga", 0.3333, 0.6667, 0.2015], ["Ga", 0.3333, 0.1667, 0.2015], ["Ga", 0.5, 0.5, 0.2015], ["Ga", 0.6667, 0.8333, 0.2015], ["Ga", 0.5, 0.0, 0.2015], ["Ga", 0.6667, 0.3333, 0.2015], ["Ga", 0.8333, 0.6667, 0.2015], ["Ga", 0.8333, 0.1667, 0.2015], ["N", 0.1667, 0.6667, 0.2139], ["N", 0.3333, 1.0, 0.2139], ["N", 0.1667, 0.1667, 0.2139], ["N", 0.3333, 0.5, 0.2139], ["N", 0.5, 0.8333, 0.2139], ["N", 0.5, 0.3333, 0.2139], ["N", 0.6667, 0.6667, 0.2139], ["N", 0.8333, 1.0, 0.2139], ["N", 0.6667, 0.1667, 0.2139], ["N", 0.8333, 0.5, 0.2139], ["N", 0.0, 0.8333, 0.2139], ["N", 1.0, 0.3333, 0.2139], ["H", 0.3333, 1.0, 0.2337], ["H", 0.1667, 0.1667, 0.2337], ["H", 0.3333, 0.5, 0.2337], ["H", 0.5, 0.8333, 0.2337], ["H", 0.6667, 0.6667, 0.2337], ["H", 0.6667, 0.1667, 0.2337], ["H", 0.8333, 0.5, 0.2337], ["H", 0.0, 0.8333, 0.2337], ["H", 1.0, 0.3333, 0.2337], ["Ge", 0.8598, 0.6865, 0.7021], ["O", 0.4865, 0.9902, 0.5759], ["N", 0.4146, 0.5113, 0.6748], ["Ba", 0.4794, 0.5387, 0.7612], ["N", 0.1971, 0.4332, 0.7704], ["Ge", 0.2486, 0.3618, 0.6803], ["Ge", 0.8602, 0.1222, 0.7318], ["O", 0.6731, 0.137, 0.9205], ["Ba", 0.9912, 0.1516, 0.9288], ["O", 0.3432, 0.1443, 0.5799], ["O", 0.1588, 0.2951, 0.8912], ["O", 0.4063, 0.5727, 0.8097], ["Ba", 0.254, 0.1007, 0.8731], ["O", 0.5355, 0.9173, 0.7939], ["Ba", 0.9902, 0.028, 0.6821], ["O", 0.1762, 0.8558, 0.9628], ["Ba", 0.5816, 0.83, 0.6984], ["O", 0.3282, 0.57, 0.8707], ["Ge", 0.398, 0.238, 0.7159], ["Ge", 0.8892, 0.8658, 0.7528], ["Ge", 0.725, 0.7525, 0.6445], ["N", 0.8732, 0.5467, 0.8905], ["O", 0.7165, 0.0646, 0.7542], ["O", 0.1901, 0.8478, 0.5801], ["O", 0.5794, 0.3599, 0.6625], ["N", 0.2975, 0.6536, 0.9601], ["O", 0.0223, 0.8807, 0.774], ["Ba", 0.1524, 0.1605, 0.7828], ["O", 0.6714, 0.8119, 0.5796], ["O", 0.6806, 0.3165, 0.9637], ["O", 0.4339, 0.1073, 0.708], ["O", 0.0947, 0.9372, 0.633], ["O", 0.4084, 0.025, 0.6228], ["Ge", 0.8063, 0.9768, 0.8681], ["Ba", 0.7762, 0.2924, 0.6735], ["Ba", 0.5764, 0.5641, 0.84], ["O", 0.403, 0.9839, 0.8774], ["O", 0.3382, 0.6673, 0.5791], ["O", 0.9071, 0.392, 0.7832], ["Ba", 0.6032, 0.4616, 0.9346], ["O", 0.847, 0.1762, 0.5791], ["Ge", 0.0848, 0.3449, 0.634], ["O", 0.448, 0.3846, 0.8804], ["O", 0.331, 0.1563, 0.9635], ["O", 0.1847, 0.3584, 0.5796], ["Ba", 0.1078, 0.5972, 0.7022], ["Ba", 0.6456, 0.9824, 0.61], ["N", 0.8363, 0.9371, 0.6384], ["Ba", 0.4139, 0.7961, 0.8396], ["Ge", 0.3253, 0.5113, 0.9533], ["Ge", 0.8739, 0.3344, 0.5925], ["O", 0.836, 0.1779, 0.9653], ["N", 0.0903, 0.3496, 0.6715], ["Ba", 0.984, 0.6785, 0.6095], ["Ba", 0.764, 0.165, 0.8067], ["O", 0.3636, 0.1754, 0.8077], ["N", 0.9205, 0.3427, 0.6269], ["Ba", 0.7407, 0.42, 0.7471], ["Ge", 0.1784, 0.0111, 0.9516], ["O", 0.1287, 0.3207, 0.8216], ["Ba", 0.9898, 0.653, 0.7948], ["Ge", 0.3786, 0.623, 0.6509], ["O", 0.8059, 0.1323, 0.858], ["Ge", 0.3289, 0.4403, 0.8898], ["Ge", 0.6189, 0.8901, 0.7679], ["Ba", 0.6277, 0.2038, 0.8757], ["N", 0.8039, 0.7038, 0.7341], ["O", 0.5928, 0.2125, 0.7778], ["Ge", 0.325, 0.5141, 0.5912], ["O", 0.7988, 0.6401, 0.5757], ["O", 0.6636, 0.8352, 0.8531], ["O", 0.5334, 0.4194, 0.7122], ["N", 0.7009, 0.6187, 0.6229], ["Ge", 0.3456, 0.994, 0.5909], ["O", 0.3224, 0.7184, 0.6697], ["Ba", 0.0202, 0.6093, 0.9454], ["O", 0.1617, 0.0107, 0.9183], ["O", 0.1781, 0.3471, 0.9624], ["Ge", 0.2233, 0.4833, 0.805], ["O", 0.0604, 0.5918, 0.7495], ["O", 0.0948, 0.1884, 0.6296], ["O", 0.2605, 0.2208, 0.6931], ["O", 0.989, 0.9825, 0.5846], ["O", 0.3525, 0.2347, 0.7479], ["O", 0.7418, 0.8365, 0.7752], ["O", 0.0267, 0.0077, 0.9644], ["O", 0.389, 0.5127, 0.9213], ["Ge", 0.0412, 0.4306, 0.7606], ["O", 0.711, 0.3272, 0.5834], ["Ba", 0.2787, 0.9533, 0.6646], ["Ge", 0.9996, 0.0077, 0.6183], ["N", 0.7174, 0.6799, 0.679], ["O", 0.6432, 0.2948, 0.8307], ["O", 0.4774, 0.5168, 0.967], ["O", 0.1646, 0.5951, 0.8188], ["N", 0.4876, 0.5105, 0.5815], ["Ba", 0.5153, 0.3259, 0.6134], ["Ba", 0.3869, 0.0077, 0.7613], ["Ba", 0.4154, 0.8795, 0.9222], ["O", 0.8279, 0.6311, 0.9622], ["O", 0.5533, 0.7558, 0.644], ["O", 0.6132, 0.4646, 0.7935], ["O", 0.9487, 0.3128, 0.7329], ["N", 0.8521, 0.5733, 0.8703], ["N", 0.2677, 0.5002, 0.6258], ["Ba", 0.0501, 0.399, 0.8586], ["O", 0.998, 0.4934, 0.5783], ["N", 0.9615, 0.0396, 0.7374], ["Ge", 0.6624, 0.6553, 0.5907], ["O", 0.7854, 0.0857, 0.7002], ["Ge", 0.5763, 0.4926, 0.6795], ["Ge", 0.5437, 0.2869, 0.8033], ["Ge", 0.6785, 0.1621, 0.9536], ["O", 0.5303, 0.0106, 0.9653], ["O", 0.8446, 0.5174, 0.6984], ["O", 0.0314, 0.802, 0.691], ["O", 0.5001, 0.7834, 0.7443]]}, "structure_after_r2scan": {"lattice_angstrom": [[9.567, 5.524, 0.0], [-9.567, 5.524, 0.0], [0.0, 0.0, 51.56]], "sites_fractional": [["Ga", 0.0028, 0.4999, 0.543], ["Ga", 0.1688, 0.8342, 0.544], ["Ga", 0.999, 0.9985, 0.5486], ["Ga", 0.1666, 0.3335, 0.5441], ["Ga", 0.335, 0.6686, 0.5438], ["Ga", 0.3337, 0.1647, 0.5444], ["Ga", 0.4946, 0.4976, 0.5444], ["Ga", 0.6662, 0.8293, 0.5439], ["Ga", 0.5005, 0.9994, 0.5413], ["Ga", 0.6741, 0.333, 0.5469], ["Ga", 0.83, 0.663, 0.5414], ["Ga", 0.8351, 0.1651, 0.5436], ["N", 0.1678, 0.6682, 0.5316], ["N", 0.3324, 0.9996, 0.5305], ["N", 0.1647, 0.1633, 0.5333], ["N", 0.3319, 0.4997, 0.5308], ["N", 0.5025, 0.8326, 0.5311], ["N", 0.5046, 0.3328, 0.5336], ["N", 0.6621, 0.663, 0.5306], ["N", 0.8351, 0.9975, 0.5329], ["N", 0.6692, 0.1679, 0.5316], ["N", 0.8338, 0.4968, 0.5312], ["N", 0.0006, 0.8347, 0.5329], ["N", 0.0006, 0.3318, 0.5311], ["Ga", 0.167, 0.6671, 0.4939], ["Ga", 0.3328, 0.0, 0.4934], ["Ga", 0.1657, 0.1656, 0.4949], ["Ga", 0.3332, 0.4999, 0.4937], ["Ga", 0.5005, 0.8326, 0.4936], ["Ga", 0.5015, 0.3336, 0.4949], ["Ga", 0.6652, 0.666, 0.4934], ["Ga", 0.8342, 0.9996, 0.4946], ["Ga", 0.6676, 0.168, 0.4939], ["Ga", 0.8327, 0.4986, 0.4938], ["Ga", 0.0007, 0.8349, 0.4945], ["Ga", 0.0005, 0.3332, 0.4937], ["N", 0.0, 0.5, 0.4814], ["N", 0.1667, 0.8333, 0.4814], ["N", 0.0, 0.0, 0.4814], ["N", 0.1667, 0.3333, 0.4814], ["N", 0.3333, 0.6667, 0.4814], ["N", 0.3333, 0.1667, 0.4814], ["N", 0.5, 0.5, 0.4814], ["N", 0.6667, 0.8333, 0.4814], ["N", 0.5, 0.0, 0.4814], ["N", 0.6667, 0.3333, 0.4814], ["N", 0.8333, 0.6667, 0.4814], ["N", 0.8333, 0.1667, 0.4814], ["Ga", 0.0, 0.5, 0.4434], ["Ga", 0.1667, 0.8333, 0.4434], ["Ga", 0.0, 0.0, 0.4434], ["Ga", 0.1667, 0.3333, 0.4434], ["Ga", 0.3333, 0.6667, 0.4434], ["Ga", 0.3333, 0.1667, 0.4434], ["Ga", 0.5, 0.5, 0.4434], ["Ga", 0.6667, 0.8333, 0.4434], ["Ga", 0.5, 0.0, 0.4434], ["Ga", 0.6667, 0.3333, 0.4434], ["Ga", 0.8333, 0.6667, 0.4434], ["Ga", 0.8333, 0.1667, 0.4434], ["N", 0.1667, 0.6667, 0.431], ["N", 0.3333, 1.0, 0.431], ["N", 0.1667, 0.1667, 0.431], ["N", 0.3333, 0.5, 0.431], ["N", 0.5, 0.8333, 0.431], ["N", 0.5, 0.3333, 0.431], ["N", 0.6667, 0.6667, 0.431], ["N", 0.8333, 1.0, 0.431], ["N", 0.6667, 0.1667, 0.431], ["N", 0.8333, 0.5, 0.431], ["N", 0.0, 0.8333, 0.431], ["N", 1.0, 0.3333, 0.431], ["Ga", 0.1667, 0.6667, 0.3931], ["Ga", 0.3333, 1.0, 0.3931], ["Ga", 0.1667, 0.1667, 0.3931], ["Ga", 0.3333, 0.5, 0.3931], ["Ga", 0.5, 0.8333, 0.3931], ["Ga", 0.5, 0.3333, 0.3931], ["Ga", 0.6667, 0.6667, 0.3931], ["Ga", 0.8333, 1.0, 0.3931], ["Ga", 0.6667, 0.1667, 0.3931], ["Ga", 0.8333, 0.5, 0.3931], ["Ga", 0.0, 0.8333, 0.3931], ["Ga", 1.0, 0.3333, 0.3931], ["N", 0.0, 0.5, 0.3806], ["N", 0.1667, 0.8333, 0.3806], ["N", 0.0, 0.0, 0.3806], ["N", 0.1667, 0.3333, 0.3806], ["N", 0.3333, 0.6667, 0.3806], ["N", 0.3333, 0.1667, 0.3806], ["N", 0.5, 0.5, 0.3806], ["N", 0.6667, 0.8333, 0.3806], ["N", 0.5, 0.0, 0.3806], ["N", 0.6667, 0.3333, 0.3806], ["N", 0.8333, 0.6667, 0.3806], ["N", 0.8333, 0.1667, 0.3806], ["Ga", 0.0, 0.5, 0.3427], ["Ga", 0.1667, 0.8333, 0.3427], ["Ga", 0.0, 0.0, 0.3427], ["Ga", 0.1667, 0.3333, 0.3427], ["Ga", 0.3333, 0.6667, 0.3427], ["Ga", 0.3333, 0.1667, 0.3427], ["Ga", 0.5, 0.5, 0.3427], ["Ga", 0.6667, 0.8333, 0.3427], ["Ga", 0.5, 0.0, 0.3427], ["Ga", 0.6667, 0.3333, 0.3427], ["Ga", 0.8333, 0.6667, 0.3427], ["Ga", 0.8333, 0.1667, 0.3427], ["N", 0.1667, 0.6667, 0.3303], ["N", 0.3333, 1.0, 0.3303], ["N", 0.1667, 0.1667, 0.3303], ["N", 0.3333, 0.5, 0.3303], ["N", 0.5, 0.8333, 0.3303], ["N", 0.5, 0.3333, 0.3303], ["N", 0.6667, 0.6667, 0.3303], ["N", 0.8333, 1.0, 0.3303], ["N", 0.6667, 0.1667, 0.3303], ["N", 0.8333, 0.5, 0.3303], ["N", 0.0, 0.8333, 0.3303], ["N", 1.0, 0.3333, 0.3303], ["H", 0.3333, 1.0, 0.3105], ["H", 0.1667, 0.1667, 0.3105], ["H", 0.3333, 0.5, 0.3105], ["H", 0.5, 0.8333, 0.3105], ["H", 0.6667, 0.6667, 0.3105], ["H", 0.6667, 0.1667, 0.3105], ["H", 0.8333, 0.5, 0.3105], ["H", 0.0, 0.8333, 0.3105], ["H", 1.0, 0.3333, 0.3105], ["Ga", 0.9984, 0.4986, 0.9973], ["Ga", 0.1677, 0.8346, 0.001], ["Ga", 0.0043, 0.9993, 0.0001], ["Ga", 0.1667, 0.3347, 0.9995], ["Ga", 0.325, 0.6675, 0.9969], ["Ga", 0.3365, 0.1703, 1.0], ["Ga", 0.4957, 0.5027, 0.0016], ["Ga", 0.6649, 0.8322, 0.0063], ["Ga", 0.4997, 0.0009, 0.001], ["Ga", 0.6702, 0.3356, 0.0012], ["Ga", 0.8321, 0.6607, 0.9968], ["Ga", 0.8346, 0.1694, 0.0008], ["N", 0.1674, 0.6706, 0.0128], ["N", 0.3348, 0.0028, 0.0127], ["N", 0.1681, 0.1684, 0.0122], ["N", 0.3293, 0.5029, 0.0128], ["N", 0.497, 0.8317, 0.012], ["N", 0.5014, 0.3363, 0.012], ["N", 0.6685, 0.6669, 0.0121], ["N", 0.8357, 0.0001, 0.0115], ["N", 0.6672, 0.1662, 0.0132], ["N", 0.8315, 0.5002, 0.0131], ["N", 0.9968, 0.8303, 0.0117], ["N", 0.0008, 0.3313, 0.0124], ["Ga", 0.1664, 0.6664, 0.05], ["Ga", 0.333, 0.0001, 0.0505], ["Ga", 0.1673, 0.168, 0.0501], ["Ga", 0.3317, 0.5006, 0.0502], ["Ga", 0.4966, 0.8321, 0.0507], ["Ga", 0.5004, 0.3333, 0.0503], ["Ga", 0.668, 0.6648, 0.0507], ["Ga", 0.8357, 0.0021, 0.0509], ["Ga", 0.6669, 0.1671, 0.0508], ["Ga", 0.8342, 0.5006, 0.0501], ["Ga", 0.999, 0.8317, 0.0498], ["Ga", 0.001, 0.3347, 0.0501], ["N", 0.0, 0.5, 0.0628], ["N", 0.1667, 0.8333, 0.0628], ["N", 0.0, 0.0, 0.0628], ["N", 0.1667, 0.3333, 0.0628], ["N", 0.3333, 0.6667, 0.0628], ["N", 0.3333, 0.1667, 0.0628], ["N", 0.5, 0.5, 0.0628], ["N", 0.6667, 0.8333, 0.0628], ["N", 0.5, 0.0, 0.0628], ["N", 0.6667, 0.3333, 0.0628], ["N", 0.8333, 0.6667, 0.0628], ["N", 0.8333, 0.1667, 0.0628], ["Ga", 0.0, 0.5, 0.1007], ["Ga", 0.1667, 0.8333, 0.1007], ["Ga", 0.0, 0.0, 0.1007], ["Ga", 0.1667, 0.3333, 0.1007], ["Ga", 0.3333, 0.6667, 0.1007], ["Ga", 0.3333, 0.1667, 0.1007], ["Ga", 0.5, 0.5, 0.1007], ["Ga", 0.6667, 0.8333, 0.1007], ["Ga", 0.5, 0.0, 0.1007], ["Ga", 0.6667, 0.3333, 0.1007], ["Ga", 0.8333, 0.6667, 0.1007], ["Ga", 0.8333, 0.1667, 0.1007], ["N", 0.1667, 0.6667, 0.1132], ["N", 0.3333, 1.0, 0.1132], ["N", 0.1667, 0.1667, 0.1132], ["N", 0.3333, 0.5, 0.1132], ["N", 0.5, 0.8333, 0.1132], ["N", 0.5, 0.3333, 0.1132], ["N", 0.6667, 0.6667, 0.1132], ["N", 0.8333, 1.0, 0.1132], ["N", 0.6667, 0.1667, 0.1132], ["N", 0.8333, 0.5, 0.1132], ["N", 0.0, 0.8333, 0.1132], ["N", 1.0, 0.3333, 0.1132], ["Ga", 0.1667, 0.6667, 0.1511], ["Ga", 0.3333, 1.0, 0.1511], ["Ga", 0.1667, 0.1667, 0.1511], ["Ga", 0.3333, 0.5, 0.1511], ["Ga", 0.5, 0.8333, 0.1511], ["Ga", 0.5, 0.3333, 0.1511], ["Ga", 0.6667, 0.6667, 0.1511], ["Ga", 0.8333, 1.0, 0.1511], ["Ga", 0.6667, 0.1667, 0.1511], ["Ga", 0.8333, 0.5, 0.1511], ["Ga", 0.0, 0.8333, 0.1511], ["Ga", 1.0, 0.3333, 0.1511], ["N", 0.0, 0.5, 0.1635], ["N", 0.1667, 0.8333, 0.1635], ["N", 0.0, 0.0, 0.1635], ["N", 0.1667, 0.3333, 0.1635], ["N", 0.3333, 0.6667, 0.1635], ["N", 0.3333, 0.1667, 0.1635], ["N", 0.5, 0.5, 0.1635], ["N", 0.6667, 0.8333, 0.1635], ["N", 0.5, 0.0, 0.1635], ["N", 0.6667, 0.3333, 0.1635], ["N", 0.8333, 0.6667, 0.1635], ["N", 0.8333, 0.1667, 0.1635], ["Ga", 0.0, 0.5, 0.2015], ["Ga", 0.1667, 0.8333, 0.2015], ["Ga", 0.0, 0.0, 0.2015], ["Ga", 0.1667, 0.3333, 0.2015], ["Ga", 0.3333, 0.6667, 0.2015], ["Ga", 0.3333, 0.1667, 0.2015], ["Ga", 0.5, 0.5, 0.2015], ["Ga", 0.6667, 0.8333, 0.2015], ["Ga", 0.5, 0.0, 0.2015], ["Ga", 0.6667, 0.3333, 0.2015], ["Ga", 0.8333, 0.6667, 0.2015], ["Ga", 0.8333, 0.1667, 0.2015], ["N", 0.1667, 0.6667, 0.2139], ["N", 0.3333, 1.0, 0.2139], ["N", 0.1667, 0.1667, 0.2139], ["N", 0.3333, 0.5, 0.2139], ["N", 0.5, 0.8333, 0.2139], ["N", 0.5, 0.3333, 0.2139], ["N", 0.6667, 0.6667, 0.2139], ["N", 0.8333, 1.0, 0.2139], ["N", 0.6667, 0.1667, 0.2139], ["N", 0.8333, 0.5, 0.2139], ["N", 0.0, 0.8333, 0.2139], ["N", 1.0, 0.3333, 0.2139], ["H", 0.3333, 1.0, 0.2337], ["H", 0.1667, 0.1667, 0.2337], ["H", 0.3333, 0.5, 0.2337], ["H", 0.5, 0.8333, 0.2337], ["H", 0.6667, 0.6667, 0.2337], ["H", 0.6667, 0.1667, 0.2337], ["H", 0.8333, 0.5, 0.2337], ["H", 0.0, 0.8333, 0.2337], ["H", 1.0, 0.3333, 0.2337], ["Ge", 0.8501, 0.6859, 0.7027], ["O", 0.4851, 0.9899, 0.5765], ["N", 0.4046, 0.5086, 0.6761], ["Ba", 0.4506, 0.5143, 0.7575], ["N", 0.1639, 0.4055, 0.7701], ["Ge", 0.2336, 0.3862, 0.6949], ["Ge", 0.8292, 0.1026, 0.732], ["O", 0.653, 0.154, 0.9201], ["Ba", 0.9958, 0.1547, 0.9301], ["O", 0.3433, 0.1452, 0.5799], ["O", 0.1469, 0.2779, 0.8914], ["O", 0.3836, 0.5635, 0.8064], ["Ba", 0.2494, 0.1029, 0.8659], ["O", 0.5062, 0.896, 0.7937], ["Ba", 0.9904, 0.0485, 0.6811], ["O", 0.1782, 0.8569, 0.9643], ["Ba", 0.5604, 0.8113, 0.6975], ["O", 0.3185, 0.5416, 0.868], ["Ge", 0.3837, 0.2286, 0.7142], ["Ge", 0.8631, 0.852, 0.7548], ["Ge", 0.7186, 0.7491, 0.6454], ["N", 0.8654, 0.5377, 0.8898], ["O", 0.6723, 0.0347, 0.7522], ["O", 0.1885, 0.8484, 0.5803], ["O", 0.5759, 0.3594, 0.6634], ["N", 0.3074, 0.6606, 0.96], ["O", 0.9894, 0.8671, 0.7781], ["Ba", 0.1455, 0.1481, 0.7813], ["O", 0.6683, 0.8105, 0.5801], ["O", 0.6731, 0.3144, 0.965], ["O", 0.4412, 0.1082, 0.7092], ["O", 0.0905, 0.9368, 0.6324], ["O", 0.404, 0.0255, 0.6234], ["Ge", 0.7959, 0.9502, 0.8641], ["Ba", 0.7733, 0.2923, 0.6735], ["Ba", 0.5356, 0.5338, 0.8372], ["O", 0.3838, 0.9702, 0.8735], ["O", 0.334, 0.6639, 0.5793], ["O", 0.8815, 0.3706, 0.7835], ["Ba", 0.5854, 0.4384, 0.9335], ["O", 0.8415, 0.1756, 0.5795], ["Ge", 0.0808, 0.346, 0.6373], ["O", 0.4377, 0.3637, 0.8827], ["O", 0.333, 0.16, 0.9639], ["O", 0.1824, 0.3547, 0.5792], ["Ba", 0.1022, 0.5978, 0.7018], ["Ba", 0.6422, 0.979, 0.611], ["N", 0.8316, 0.9332, 0.6387], ["Ba", 0.3893, 0.7748, 0.8376], ["Ge", 0.3259, 0.5137, 0.953], ["Ge", 0.8696, 0.334, 0.5935], ["O", 0.8208, 0.1619, 0.9643], ["N", 0.0864, 0.3596, 0.673], ["Ba", 0.9822, 0.6787, 0.6104], ["Ba", 0.7451, 0.1389, 0.8037], ["O", 0.382, 0.2237, 0.8191], ["N", 0.9148, 0.3428, 0.6277], ["Ba", 0.716, 0.3976, 0.7442], ["Ge", 0.1842, 0.0109, 0.9517], ["O", 0.1244, 0.3046, 0.8217], ["Ba", 0.9431, 0.6238, 0.7942], ["Ge", 0.3707, 0.6113, 0.652], ["O", 0.7942, 0.1084, 0.8567], ["Ge", 0.3179, 0.4217, 0.8897], ["Ge", 0.5835, 0.8617, 0.7675], ["Ba", 0.6148, 0.1832, 0.872], ["N", 0.7895, 0.6938, 0.7355], ["O", 0.5592, 0.1887, 0.7802], ["Ge", 0.3189, 0.5098, 0.5918], ["O", 0.7979, 0.6417, 0.5762], ["O", 0.6402, 0.8122, 0.8514], ["O", 0.5228, 0.4111, 0.7127], ["N", 0.6964, 0.6164, 0.6235], ["Ge", 0.3441, 0.9948, 0.5914], ["O", 0.3164, 0.7158, 0.6695], ["Ba", 0.0117, 0.6174, 0.9428], ["O", 0.188, 0.0001, 0.9185], ["O", 0.1791, 0.3475, 0.9627], ["Ge", 0.1997, 0.4656, 0.8035], ["O", 0.034, 0.5729, 0.75], ["O", 0.0813, 0.1847, 0.6307], ["O", 0.2584, 0.209, 0.6911], ["O", 0.9867, 0.9847, 0.5846], ["O", 0.3402, 0.2164, 0.7472], ["O", 0.709, 0.8159, 0.7762], ["O", 0.0309, 0.0081, 0.9639], ["O", 0.3748, 0.5006, 0.9207], ["Ge", 0.0125, 0.4106, 0.76], ["O", 0.7066, 0.3281, 0.5839], ["Ba", 0.2701, 0.9626, 0.665], ["Ge", 0.9938, 0.0077, 0.6183], ["N", 0.7094, 0.6756, 0.6797], ["O", 0.6685, 0.3003, 0.8294], ["O", 0.4766, 0.5137, 0.9664], ["O", 0.1371, 0.5699, 0.8192], ["N", 0.4842, 0.5095, 0.5818], ["Ba", 0.5046, 0.3253, 0.6152], ["Ba", 0.3834, 0.9915, 0.7551], ["Ba", 0.3813, 0.8973, 0.9218], ["O", 0.8191, 0.6325, 0.9618], ["O", 0.5474, 0.751, 0.6445], ["O", 0.6193, 0.4638, 0.7928], ["O", 0.9061, 0.2906, 0.7339], ["N", 0.8441, 0.5774, 0.8708], ["N", 0.2619, 0.4953, 0.626], ["Ba", 0.0334, 0.3735, 0.8569], ["O", 0.9941, 0.4925, 0.5787], ["N", 0.9349, 0.0314, 0.7422], ["Ge", 0.6592, 0.6531, 0.5914], ["O", 0.7684, 0.0698, 0.6999], ["Ge", 0.5588, 0.488, 0.6795], ["Ge", 0.5492, 0.2905, 0.8051], ["Ge", 0.6689, 0.1624, 0.9533], ["O", 0.5223, 0.0103, 0.9652], ["O", 0.8393, 0.5183, 0.6995], ["O", 0.0226, 0.8081, 0.6929], ["O", 0.4629, 0.7563, 0.7442]]}, "definitions": "The barrier for holes is the channel's valence edge less the insulator's, and that for electrons is the insulator's conduction edge less the channel's. By our own rule, the glass's valence edge passes over one filled level for every 20 anions, which in oxides usually puts it 0.2 to 0.7 eV under the highest, and with nitrogen can put it further. Its conduction edge passes over up to as many empty levels that are spread over fewer than ten atoms.", "notes_on_the_results": {"why_null": "Most of this design's stacks have no gap, so charge can cross their interfaces and pin the line-up. The mean barriers are left null, as are those of each stack with no gap."}, "run_times": ["r²SCAN and HSE06 on the channel's crystal (4 atoms): 11 s on 16 vCPUs (Intel Xeon).", "melt, quench and vibrations of the glass with PET-MAD, 6 runs (104 atoms): 1,590 to 1,900 s each on 4 vCPUs (AMD EPYC).", "r²SCAN relaxation of the glass in the DFT code, 5 runs (104 atoms): 403 to 1,474 s each on 16 vCPUs (AMD EPYC, Intel Xeon).", "levels of the glass in the DFT code, once with HSE06 and twice with dielectric-dependent PBE0, 5 runs (104 atoms): 392 to 840 s each on 16 vCPUs (AMD EPYC, Intel Xeon).", "r²SCAN relaxation of the glass in the DFT code, with no result: 1,217 s on 16 vCPUs (Intel Xeon).", "melt and quench of the insulator on the channel with PET-MAD, 10 runs (285 atoms): 791 to 2,849 s each on 16 vCPUs (AMD EPYC, Intel Xeon).", "r²SCAN relaxation of the stack in the DFT code, 10 runs (375 atoms): 544 to 3,599 s each on 16 vCPUs (AMD EPYC, Intel Xeon)."]}